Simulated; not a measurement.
{"formula": "Cu2BrCl3", "space_group": "C2/m", "property": "band gap", "method": {"name": "HSE06, without phonons or spin–orbit coupling", "program": "dft", "known_error": "In our tests on 44 magnetic insulators of 3d metals, HSE06 missed the measured gap, mostly an edge of absorption, by 0.7 eV on average, and was usually too wide."}, "notes": ["HSE06's band edges were sought on its k-mesh, at points where the ground state's bands lie at or near their edges, and where its own levels pointed to a narrower gap. So a place that symmetry doesn't fix is usually taken from those bands, and is only rough.", "Coordinates of k are in the reciprocal axes of the conventional cell.", "The remaining notes are on the crystal's structure and ground state.", "r²SCAN+rVV10 can choose the wrong magnetic order, or give one to a crystal that really has none."], "structure": {"cell": {"a": 18.152, "b": 3.353, "c": 11.587, "beta": 131.28}, "sites": [["Cu", "4i", 0.1273, 0, 0.3719], ["Cu", "4i", 0.3732, 0, 0.1192], ["Br", "4i", 0.4307, 0, 0.5558], ["Cl", "4i", 0.0712, 0, 0.9406], ["Cl", "4i", 0.1818, 0, 0.8185], ["Cl", "4i", 0.3197, 0, 0.6903]], "relaxed_in": "r²SCAN+rVV10", "starting_structure": "a calculated one from the Alexandria database"}, "values": {"band_gap_eV": 1.85, "gap_type": "indirect", "valence_top_at": "Γ", "conduction_bottom_at": "near k = (0, 0.24, 0)", "least_direct_gap_eV": 2.34, "least_direct_gap_at": "zone-boundary point k = (1, 0, 0)", "sizes_of_the_largest_moments_within_atomic_spheres_μB": {"Cu": 0.66, "Br": 0.17, "Cl": 0.15}}, "ground_state": {"method": "r²SCAN+rVV10", "program": "dft", "energy_above_hull_meV_per_atom": 8, "band_gap_eV": 0.37, "magnetic_order": "antiferromagnetic"}, "run_times": {"this_property": ["HSE06 single point with band energies (12 atoms, 24 k-points, bands at 4 k-points, spin-polarised): 84 s on 16 vCPUs (Intel Xeon)."]}}